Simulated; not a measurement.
{"formula": "LaRhZn4", "space_group": "F-43m", "property": "refractive index and optical absorption", "method": {"name": "r²SCAN by independent particles, moved to HSE06's gap, without excitons, local fields, phonons or spin–orbit coupling", "program": "dft", "known_error": "In our tests on 54 crystals with direct gaps over 1.2 eV, it missed the refractive index measured below the gap by 3% on average, while Abbe numbers were about a quarter too high, and absorption near the edge was often only half the measured."}, "notes": ["r²SCAN misplaces the f levels of La, so the transitions from or to them are unreliable.", "The onsets share the error of HSE06's gap. In our tests on 13 compounds of Ru, Rh or Os without moments, to which it gave under 2.3 eV, HSE06's gap was always wider than the measured one, by 0.35 eV on average.", "The remaining notes are on the crystal's structure and ground state.", "In an intermetallic compound, boride, carbide or silicide of a transition metal, the gap in r²SCAN can be too wide as well as too narrow."], "caution": "Some of these results are doubtful; see the notes after them.", "structure": {"cell": {"a": 7.385}, "sites": [["La", "4a", 0, 0, 0], ["Rh", "4c", 0.25, 0.25, 0.25], ["Zn", "16e", 0.6226, 0.6226, 0.6226]], "relaxed_in": "r²SCAN", "starting_structure": "a calculated one from the Alexandria database"}, "values": {"refractive_index_at_long_wavelengths": 5.36, "electronic_permittivity": 28.8, "refractive_index_at_589_nm": 5.31, "abbe_number": null, "onset_of_direct_absorption_at_1_per_μm_eV": 0.97, "onset_above_band_gap_eV": 0.43, "onset_of_direct_absorption_at_10_per_μm_eV": 1.13, "direct_absorption_at_589_nm_per_μm": 100, "efficiency_of_an_ideal_solar_cell_0.5_μm_thick_by_direct_absorption_percent": 12.5}, "ground_state": {"method": "r²SCAN", "program": "dft", "energy_above_hull_meV_per_atom": 107, "magnetic_order": "none"}, "notes_on_the_results": {"notes": ["Every transition is moved up by 0.22 eV, which makes the least direct gap 0.97 eV, as in HSE06. The band gap in HSE06 is 0.54 eV, and without phonons nothing is absorbed between the two.", "The transition across r²SCAN's least direct gap, at W, is allowed: its Kane energy 2|p|²/m is 3.09 eV, as a mean over polarisations.", "Up to 8 eV, the mean ε₂, smoothed by 0.1 eV, has peaks of 48 at 2.1 eV and 25 at 3.6 eV.", "Light of 589 nm lies above the direct gap, so the index there is the real part of a complex one, which we haven't tested and which can change fast with the wavelength. The index doesn't rise from 656 nm to 486, where it is 6.42 and 3.07, so it has no Abbe number.", "Sunlight (AM1.5G) offers 65.1 mA/cm² above the band gap of 0.54 eV, of which a film 500 nm thick on a mirror, with no reflection at its front, absorbs 49.3 by direct transitions. With only the radiative loss of a perfect absorber with that gap, a film's efficiency would be 12.5%.", "Spin–orbit coupling, which is left out, narrows the band gap by 0.05 eV, and may move the onsets by as much."]}, "run_times": {"this_property": ["HSE06 single point with band energies (6 atoms, 5×5×5 k-mesh, bands at 6 k-points): 24 s on 16 vCPUs (Intel Xeon).", "r²SCAN single point with independent-particle optics (6 atoms, 7×7×7 k-mesh, 77 bands, k·p interpolation between the k-points): 47 s on 4 vCPUs (Intel Xeon).", "r²SCAN single point with independent-particle optics (6 atoms, 7×7×7 k-mesh, 1 k-point for the optics, 26 empty bands): 19 s on 4 vCPUs (Intel Xeon).", "Together these used 11 vCPU-minutes."]}}